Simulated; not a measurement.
{"formula": "MoPt2GeSi2", "space_group": "Pmc2_1", "property": "orbital make-up of the electronic states", "method": {"name": "r²SCAN, with Löwdin's projections of the states", "program": "our DFT code", "known_error": "In our tests on 61 crystals, our DFT code and VASP agreed within 0.05 eV on a centre and 1 point on a share nine times in ten, but another choice of orbitals often changes a share by 10 to 60% of itself, and typically moves a centre by 0.1 eV, or by 0.3 for an early metal's d and 0.7 for a metal's p."}, "notes": ["Our DFT code projects the states on free atoms' orbitals, made orthogonal by Löwdin's method, and our own script averages over energy, so counts and shares are approximate.", "A shell's centre is the mean energy of the middle 80% of its filled states, over all its element's atoms, and its marks are the means around their 10% and 90% points. Its count includes its share of the bonds, so a formally empty shell has one too.", "Energies are from the Fermi level, and states are counted down to −12 eV, or −17 for Mo 4d, Ge 4s, Ge 4p and Si 3p. A shell may have gaps between its marks, so its centre is a mean and needn't be a level. Weight in a distant band can pull a mark far out, and the centre too.", "Densities of states are of both spins, and are converged to about 5%, except beside narrow peaks and in dips. Those at the Fermi level are averaged over about 0.1 eV, so beside a steep edge they take in its tail.", "The rest of the states lies in shells that aren't named, such as most elements' outer s, or in no orbital, as between the atoms. Most metals' empty p shells aren't projected on, so their neighbours' counts and shares take in part of that weight.", "These states are calculated without spin–orbit coupling, which would split Pt 5d."], "structure": {"cell": {"a": 3.541, "b": 9.236, "c": 5.542}, "sites": [["Mo", "2a", 0, 0.1087, 0], ["Pt", "2a", 0, 0.2216, 0.4933], ["Pt", "2b", 0.5, 0.4731, 0.4954], ["Ge", "2b", 0.5, 0.0657, 0.6732], ["Si", "2a", 0, 0.3735, 0.8434], ["Si", "2b", 0.5, 0.28, 0.1835]], "relaxed_in": "r²SCAN", "starting_structure": "a calculated one from the Open Quantum Materials Database"}, "values": {"filled_shells": {"Mo 4d": {"electrons_per_atom": 5.6, "centre_eV": -2.91, "lower_mark_eV": -6.9, "upper_mark_eV": -1.0}, "Pt 5d": {"electrons_per_atom": 8.9, "centre_eV": -4.57, "lower_mark_eV": -7.1, "upper_mark_eV": -2.2}, "Ge 4s": {"electrons_per_atom": 1.3, "centre_eV": -9.66, "lower_mark_eV": -11.6, "upper_mark_eV": -4.3}, "Ge 4p": {"electrons_per_atom": 2.6, "centre_eV": -4.38, "lower_mark_eV": -8.0, "upper_mark_eV": -1.6}, "Si 3p": {"electrons_per_atom": 2.7, "centre_eV": -4.65, "lower_mark_eV": -8.7, "upper_mark_eV": -1.3}}, "states_at_the_fermi_level_per_eV_per_atom": 0.2, "mean_states_per_eV_per_atom_in_ranges_from_the_fermi_level": {"−1.5 to 0 eV": 0.35, "−0.3 to 0 eV": 0.19, "0 to 0.3 eV": 0.23, "0 to 1.5 eV": 0.35}, "shares_at_the_fermi_level_percent": {"Mo 4d": 39, "Pt 5d": 20, "Si 3p": 20, "Ge 4p": 9, "Ge 4s": 1, "the rest": 11}, "states_at_the_fermi_level_per_eV_per_atom_of_its_element": {"Mo 4d": 0.46, "Pt 5d": 0.12, "Ge 4s": 0.014, "Ge 4p": 0.1, "Si 3p": 0.12}}, "ground_state": {"method": "r²SCAN", "program": "our DFT code", "energy_above_hull_meV_per_atom": 5, "magnetic_order": "none"}, "notes_on_the_results": {"notes": ["Within 1.5 eV of the Fermi level the density of states, per eV and atom and averaged over about 0.1 eV, is highest (0.70) at −1.35 eV. Within 1.5 eV of the Fermi level it is lowest (0.19) at −0.25 eV."]}, "run_times": {"this_property": ["Our DFT code, r²SCAN single point with density of states (12 atoms, 280 k-points, 1,596-point k-mesh for the density of states): 79 s on 16 vCPUs (Intel Xeon)."]}}